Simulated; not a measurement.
{"formula": "Sr3ThS7", "space_group": "Imm2", "property": "band gap", "method": {"name": "HSE06, without phonons or spin–orbit coupling, but for the values that name the coupling", "program": "dft", "known_error": "In our tests on 150 semiconductors to which it gave 1 to 4 eV, HSE06 missed the measured gap by 0.3 eV on average, and was up to about 1 eV too narrow in ionic ones."}, "notes": ["HSE06's band edges were sought on its k-mesh, at points where the ground state's bands lie at or near their edges, and where its own levels pointed to a narrower gap. So a place that symmetry doesn't fix is usually taken from those bands, and is only rough.", "The change that spin–orbit coupling makes to the gap is from HSE06 made self-consistent with it.", "Coordinates of k are in the reciprocal axes of the conventional cell."], "values": {"band_gap_eV": 2.54, "gap_type": "indirect, but nearly direct", "valence_top_at": "near k = (0.5, 0, 0)", "conduction_bottom_at": "zone-boundary point k = (0.5, 0.5, 0)", "least_direct_gap_eV": 2.56, "least_direct_gap_at": "near k = (0.5, 0, 0)", "band_gap_with_spin_orbit_eV": 2.53, "least_direct_gap_with_spin_orbit_eV": 2.55}, "structure": {"cell": {"a": 5.477, "b": 11.603, "c": 8.853}, "sites": [["Sr", "2a", 0, 0, 0], ["Sr", "4d", 0, 0.2625, 0.2959], ["Th", "2b", 0, 0.5, 0.9072], ["S", "2a", 0, 0, 0.3404], ["S", "4c", 0.3083, 0, 0.7114], ["S", "4d", 0, 0.2616, 0.9508], ["S", "4d", 0, 0.4097, 0.6006]], "relaxed_in": "r²SCAN+rVV10", "starting_structure": "a calculated one, made by putting other elements into a structure from the Materials Project or the Crystallography Open Database and relaxing it with the learned potential PET-OMat"}, "ground_state": {"method": "r²SCAN+rVV10", "program": "dft", "energy_above_hull_meV_per_atom": 13, "band_gap_eV": 1.76, "band_gap_with_spin_orbit_eV": 1.75, "magnetic_order": "none"}, "notes_on_the_results": {"notes": ["At their nearest, the two edges' k-points lie 0.27 Å⁻¹ apart."]}, "run_times": {"this_property": ["HSE06 single point with band energies, 2 runs (11 atoms): 9 s (3×3×3 k-mesh, bands at 2 k-points) and 61 s (45 k-points, bands at 8 k-points) on 16 vCPUs.", "HSE06+SOC single point with band energies (11 atoms, 3×3×3 k-mesh, bands at 2 k-points): 2.7 min on 16 vCPUs (Intel Xeon).", "Together these used 62 vCPU-minutes."]}}